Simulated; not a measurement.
{"material": "amorphous Sb₃₁Se₆₉", "nominal_atomic_percent": {"Sb": 31.0, "Se": 69.0}, "how_its_cells_were_made": "A learned potential (a NEP) made 4 melts of about 100 atoms. Molecular dynamics on the forces of r²SCAN+rVV10, by our DFT code at Γ and a low cutoff, cooled them from 1200 to 300 K at 14 K/ps, under 0.3 GPa. The same functional and build, without spin, then relaxed each glass's atoms and volume at 0 K. The load was chosen to bring six trial glasses near their measured densities when a learned potential cooled them. So fast a quench leaves more disorder than a real glass has, and keeps some of its melt's bonds. The composition may really crystallise or unmix.", "cells": 4, "density": {"method": "The volume that r²SCAN+rVV10 gave in our DFT code, after its own quench.", "known_error": "It wasn't checked against measurements of glasses with Sb or Te.", "g_per_cm3": 4.92}, "thermal_conductivity": {"method": "Calculated by the harmonic theory of Allen and Feldman, in r²SCAN+rVV10 without spin, by our plane-wave PAW DFT code. That relaxed each cell's atoms again at its volume, to 0.003 eV/Å, and found its force constants by perturbation theory, at 300 eV and Γ. They were interpolated to 4×4×4 wavevectors, with the long-ranged forces of the Born charges. A mode's diffusivity sums its couplings to the others by the heat flux, and we gave that sum's delta function a Gaussian's standard deviation of 0.32 to 0.34 meV, which is four spacings of the lower half of the modes. The modes have Bose–Einstein statistics, and the structure is frozen at every temperature. Anharmonicity, the long free paths of sound waves, any electrons' heat and a film's interfaces are left out.", "known_error": "It usually reads low, and it failed its check on changes. For about 35 chalcogenide glasses and films at room temperature, it gave a median of about 0.75 of the measured value, and 0.6 to 1.15 for eight in ten. Most bulk selenides read about 0.7, as did Ge₂Sb₂Te₅, the best-measured film, while one laboratory's films and two Te-rich glasses mostly read high. It followed the changes among bulk Ge–Ga–Se glasses, but among like tellurides it did worse than assuming none. Other temperatures are unchecked, and many such glasses soften or crystallise below 600 K. Those checks were on cells that learned potentials had cooled, and none has tested cells that DFT cooled.", "numerical_tests": "In tests on about ten chalcogenide cells, another k-point moved the value at 300 K by up to 4%, and the recommended 500 eV by about 1% at most. Leaving out the Born charges' forces lowered it by 2 to 6%. VASP's force constants, with our own sum, gave 7% more in one cell. Twice the atoms moved GeSe₂'s by −1 ± 3%.", "cautions": ["Some of these results are doubtful; see the notes after them."], "at_300_k_w_per_m_k": 0.147, "its_standard_error_over_the_cells": 0.005, "by_cell_at_300_k_w_per_m_k": {"1": 0.151, "2": 0.137, "3": 0.159, "4": 0.139}, "thermal_diffusivity_at_300_k_mm2_per_s": 0.114, "by_temperature_w_per_m_k": {"100 K": 0.133, "150 K": 0.141, "200 K": 0.144, "250 K": 0.146, "300 K": 0.147, "400 K": 0.148, "500 K": 0.148, "600 K": 0.148}, "notes_on_the_results": {"cautions": ["In cell 1, some interpolated modes away from Γ are imaginary, and are left out."]}}, "thermodynamics": {"method": "Our harmonic sums over the same r²SCAN+rVV10 modes of our DFT code, at constant volume.", "known_error": "They weren't checked against measurements. They leave out anharmonicity, expansion, the glass transition and the configurational entropy.", "heat_capacity_j_per_g_k": {"100 K": 0.205, "150 K": 0.236, "200 K": 0.249, "250 K": 0.256, "300 K": 0.261, "400 K": 0.265, "500 K": 0.267, "600 K": 0.268}, "vibrational_entropy_at_300_k_j_per_k_and_mole_of_atoms": 45.1, "zero_point_energy_mev_per_atom": 22.4}, "vibrations": {"method": "Our sums over the same harmonic r²SCAN+rVV10 modes and Allen–Feldman diffusivities of our DFT code, with the cells pooled. A participation ratio is 1 where all atoms share a mode's energy equally.", "known_error": "They weren't checked against measurements. In four cells of various glasses, VASP's wavenumbers agreed within about 5 cm⁻¹ (root mean square). So small a cell describes the lowest band poorly, and overstates a localised mode's participation ratio.", "columns": ["per cent of the modes", "their mean diffusivity in mm²/s", "per cent of the conductivity at 300 K", "their mean participation ratio at Γ", "per cent of the infrared intensity at Γ, by the Born charges of every cell"], "by_wavenumber_per_cm": {"0 to 20": [3.4, 0.412, 12.7, 0.42, 0.6], "20 to 40": [10.6, 0.257, 24.6, 0.5, 2.3], "40 to 60": [12.6, 0.18, 20.6, 0.48, 3.7], "60 to 80": [12.2, 0.129, 14.1, 0.45, 5.3], "80 to 100": [11.6, 0.095, 9.8, 0.41, 6.8], "100 to 120": [8.1, 0.062, 4.5, 0.28, 7.1], "120 to 140": [3.4, 0.023, 0.7, 0.11, 3.9], "140 to 160": [2.2, 0.026, 0.5, 0.06, 9.7], "160 to 180": [5.5, 0.048, 2.3, 0.14, 22.8], "180 to 200": [9.6, 0.06, 4.9, 0.24, 19.3], "200 to 220": [10.3, 0.05, 4.3, 0.25, 12.7], "220 to 240": [5.3, 0.024, 1.0, 0.13, 3.9], "240 to 260": [3.5, 0.003, 0.1, 0.04, 1.4], "260 to 280": [1.7, 0.001, 0.0, 0.03, 0.4], "280 to 300": [0.1, 0.001, 0.0, 0.03, 0.0]}}, "dielectric_response": {"method": "Perturbation theory in r²SCAN+rVV10 by our DFT code, on one shifted k-point, with the ions' part from the harmonic modes at Γ. One soft mode can dominate that part in a cell, so these are medians over every cell.", "known_error": "These weren't checked against measurements, and defect levels in a quenched cell's gap can inflate them. In 99 chalcogenide cells the electronic constant was a median 6% above that of a method in VASP, and the static one 9%.", "electronic_dielectric_constant": 9.52, "static_dielectric_constant": 19.1, "mean_born_charges_e": {"Sb": 2.9, "Se": -1.3}}, "run_times": ["r²SCAN+rVV10 dynamics in our DFT code, for one of a quench's four stages, 16 runs (97 to 103 atoms): 147 to 238 s each on one H200.", "r²SCAN+rVV10 relaxation in our DFT code, 4 runs (97 to 103 atoms): 116 to 323 s each on 8 vCPUs (AMD EPYC, Intel Xeon).", "r²SCAN+rVV10 relaxation, perturbation theory with a field and Allen–Feldman sums in our DFT code, 4 runs (97 to 103 atoms): 2,468 to 7,919 s each on 16 vCPUs (Intel Xeon)."]}